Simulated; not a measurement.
{"property": "XPS core-level shifts at a defect", "host": "bixbyite Y₂O₃", "formula": "Y2O3", "space_group": "Ia-3", "defect": "Hf on a site of Y next to a vacancy of O", "symbol": "Hf_Y–v_O(-1)", "charge": -1, "series": ["Core-level shifts of Hf in bixbyite Y₂O₃", "Core-level shifts of the host's atoms around a guest on a site of Y next to a vacancy of O in bixbyite Y₂O₃"], "method": "Every value is calculated by DFT, and not measured, in the plane-wave PAW program VASP 6.6.1. The cell has 160 sites, on a lattice from r²SCAN in our DFT code, with one mean-value k-point, a cutoff of 410 eV and the PAW files Hf_sv_GW, O and Y_sv. The start is the lowest state of this charge in an earlier search of many sites, shapes and spins, in r²SCAN and HSE06. Its relaxation is in the meta-GGA r²SCAN, as a closed shell. That state's bonds, charges and core levels are used to choose at most three atoms, within 5.5 Å of the defect. On that structure, r²SCAN, the screened hybrid HSE06 and the GGA PBEsol give each one's binding energy as the difference of two total energies (ΔSCF), without and with a whole core hole. Its electron leaves the cell, the valence electrons relax, and the atoms and the other core electrons are held. The hole has no spin, and there is no spin–orbit coupling. Such an energy holds a constant of the PAW file, so only its shift is given, from a reference in the same supercell. Our own code aligns each cell with the perfect one by its far atoms' core levels, and takes out the potential of a charged defect's images, as Kumagai and Oba's point charges (Phys. Rev. B 89, 195205) in the crystal's calculated static permittivity. Bader charges are from critic2, with the smooth valence density summed in the whole density's basins, so they can differ from all-electron ones. The warm-ups start from neutral atoms' density, which in a charged cell draws a harmless warning from VASP's mixer (BRMIX).", "definitions": "A positive shift is to a higher binding energy. It's that between two peaks of one sample, with one Fermi level, in the limit of few defects. A defect that moves the Fermi level also moves all the peaks together, which isn't counted. A charged defect's own potential is counted, with no screening by free carriers or by a nearby defect of the other sign. The initial-state part is from the Kohn–Sham core level in the ground state, and the screening part is the rest, which is negative where the electrons screen the hole better than at the reference. The final state is the one that an SCF with a closed shell reached, and there are no satellites, widths or intensities. Few atoms lie beside a dilute defect, so a shift doesn't show that its peak could be seen. A small v is a vacancy.", "lab_check": "This method missed its lab check, whose mark was a mean miss of 25%. On 36 shifts of a host's atom with one or two known bonds changed, r²SCAN's mean miss was 0.63 eV, or 56% of the measured shifts' mean size (59% in HSE06 and 52% in PBEsol). Of the 34 that were measured at 0.3 eV or more, it gave 33 the right sign and 1 almost no shift, but it gave the smaller shift of Si–H in silicon the wrong sign. All are lines of O, C, Si, Ge or As, so no metal's line was checked, and none was measured at a lone defect in a bulk crystal. They are of the same bond at a surface, at an interface or in a film, where its strain, screening and charge differ. Our shift was too large in 13 of the 14 where our defect was charged (mostly O–H), and too small in 15 of the 22 where it was neutral. On 6 shifts between two forms of a guest, mostly in heavily doped or implanted samples, r²SCAN's mean miss was 2.55 eV (89%), with every sign right. Most of that miss is from two shifts in SiO₂ between forms of opposite charge, which it made about 2.5 times too large.", "known_error": "In our tests in r²SCAN, a cell about twice as large moved 35 shifts at 16 charged defects by a mean 0.02 eV (1.5% of their mean size) and at most 0.08, and 12 shifts at 6 neutral ones by a mean 0.04 eV (6%) and at most 0.15, at a deep defect in silicon. A cutoff of 600 eV with harder PAW files for the light elements moved 20 shifts by a mean 0.01 eV (0.7%). Like atoms' core levels in the perfect cells differ by up to 0.04 eV, and mostly by under 0.01, so a shift of under 0.1 eV means little. Searching 61 defects again, with three times the random moves, found a lower state at 7 of their 183 stable charges (4%).", "notes": ["Any electrons in the empty site are counted in its neighbours' Bader charges, and can be shared out unevenly among like atoms, so only their sum is reliable.", "In our tests on a few gas molecules, this PAW file for Hf, with its frozen core, made Hf 4f shifts from the HfO₂ molecule's line about 0.3 eV (19%) larger than all-electron ΔSCF's in PySCF."], "lines": [{"line": "Hf 4f", "atom": "Hf1", "which": "the defect's own Hf", "neighbours_in_r²SCAN": "5 O at 2.07 to 2.39 Å", "Bader_charge_in_r²SCAN_e": 1.58, "against": "the line of Hf_Y(+1) in the same crystal", "note": "With the hole the lowest empty level lies only 0.15 eV in PBEsol above the highest filled one, at this k-point. So some charge may have fallen towards that hole, or another final state may lie close by, and this shift is less sure.", "shift_eV": {"r²SCAN": -1.95, "HSE06": -2.04, "PBEsol": -1.64}, "agreement_between_methods": "The three methods agree on the sign. They span 0.40 eV, or 21% of their mean size.", "parts_in_r²SCAN_eV": {"initial_state": -1.2, "screening": -0.75}, "alignment_and_images_included_in_r²SCAN_eV": -0.46, "reference_sites_in_r²SCAN": [{"neighbours": "6 O at 2.09 to 2.19 Å", "Bader_charge_e": 2.6}]}, {"line": "O 1s", "atom": "O9", "which": "the O whose bonds the defect changes most, or one of several such, which is on or near a site of its own, 2.4 Å from the nearest part of the defect", "neighbours_in_r²SCAN": "3 Y at 2.25 to 2.28 Å and 1 Hf at 2.39 Å", "Bader_charge_in_r²SCAN_e": -1.48, "against": "the line of O in the perfect crystal", "shift_eV": {"r²SCAN": -0.36, "HSE06": -0.37, "PBEsol": -0.31}, "agreement_between_methods": "The three methods agree on the sign. They span 0.06 eV, or 17% of their mean size.", "parts_in_r²SCAN_eV": {"initial_state": -0.16, "screening": -0.2}, "alignment_and_images_included_in_r²SCAN_eV": -0.2, "reference_sites_in_r²SCAN": [{"neighbours": "4 Y at 2.25 to 2.33 Å", "Bader_charge_e": -1.47}]}, {"line": "Y 3d", "atom": "Y6", "which": "the Y whose bonds the defect changes most, or one of several such, which is on or near a site of its own, 2.3 Å from the nearest part of the defect", "neighbours_in_r²SCAN": "5 O at 2.26 to 2.33 Å", "Bader_charge_in_r²SCAN_e": 1.61, "against": "the line of Y on the same kind of site in the perfect crystal", "note": "With the hole the far atoms feel only part of the charge that they do of a hole in the perfect crystal (57% in r²SCAN, 57% in HSE06 and 57% in PBEsol). So some charge may have fallen towards that hole, or another final state may lie close by, and this shift is less sure.", "shift_eV": {"r²SCAN": -0.99, "HSE06": -1.0, "PBEsol": -0.88}, "shift_from_the_mean_line_of_all_its_sites_eV": {"r²SCAN": -0.91, "HSE06": -0.92, "PBEsol": -0.81}, "agreement_between_methods": "The three methods agree on the sign. They span 0.12 eV, or 13% of their mean size.", "parts_in_r²SCAN_eV": {"initial_state": -0.13, "screening": -0.86}, "alignment_and_images_included_in_r²SCAN_eV": -0.19, "reference_sites_in_r²SCAN": [{"is_this_atom's": true, "share": 0.25, "neighbours": "6 O at 2.28 Å", "Bader_charge_e": 2.21, "shift_from_the_mean_eV": 0.08}, {"share": 0.75, "neighbours": "6 O at 2.25 to 2.33 Å", "Bader_charge_e": 2.2, "shift_from_the_mean_eV": -0.03}]}], "structure_in_r²SCAN": {"shape": "One Hf lies 0.39 Å from a 6-fold site of Y, with 5 O at 2.07 to 2.39 Å. A 4-fold site of O is empty, 2.65 Å from the Hf. The site of Y that holds Hf is of kind 2 of 2, which has 6 O at 2.25 to 2.33 Å in the perfect crystal.", "largest_force_eV_per_Å": 0.03, "triplet_above_the_closed_shell_at_this_structure_and_k_point_eV": 0.35, "nearest_and_most_shifted_atoms": {"columns": "atom, x, y and z (Å from the defect's middle), Bader charge (e), and initial-state shift (eV; Hf 4f, O 1s and Y 3d) from its own site in the perfect crystal, or for one of the defect's own atoms from its reference", "rows": ["Hf1 0.506 0.822 0.907 +1.58 -1.20", "O2 1.849 -0.487 1.780 -1.45 +0.07", "O3 1.868 1.464 -0.515 -1.45 -0.02", "O4 -0.618 1.909 2.344 -1.44 -0.09", "O5 -0.846 1.927 -0.446 -1.48 +0.10", "Y6 -1.986 0.553 -1.939 +1.61 -0.13", "Y7 0.654 -2.453 -1.998 +1.82 -0.17", "Y8 -1.970 -2.059 0.377 +2.05 -0.10", "O9 -0.900 -0.819 1.922 -1.48 -0.16", "O10 -0.608 -3.661 -0.464 -1.48 -0.12", "O11 -3.349 -0.474 -0.453 -1.48 -0.11", "O12 1.850 -0.868 -3.023 -1.48 -0.23", "Y13 -2.011 3.196 1.066 +2.19 -0.11", "Y14 0.653 2.832 -1.944 +2.19 -0.12", "O15 -0.635 1.629 -3.425 -1.48 -0.14", "Y16 0.767 3.476 3.220 +2.10 -0.38", "Y17 -2.040 0.539 3.350 +2.21 -0.29", "Y18 3.189 3.115 0.443 +2.11 -0.38", "Y19 3.212 0.672 3.265 +2.12 -0.34", "O20 1.793 1.949 4.496 -1.47 -0.30", "O21 2.349 4.517 1.957 -1.47 -0.38", "O22 4.445 2.073 1.967 -1.47 -0.29", "O23 -0.971 4.349 4.721 -1.47 -0.35"]}, "references": {"Hf_Y(+1)": "One Hf lies on a 6-fold site of Y, with 6 O at 2.09 to 2.19 Å. The site of Y that holds Hf is of kind 2 of 2, which has 6 O at 2.25 to 2.33 Å in the perfect crystal."}, "primitive_cell_Å": ["5.3045 5.3045 5.3045", "5.3045 -5.3045 -5.3045", "-5.3045 5.3045 -5.3045"], "supercell_matrix": [[-1, 1, 0], [0, -1, 1], [1, 2, 1]], "nearest_image_Å": 15}, "run_times": ["r²SCAN relaxation in VASP, with core levels and a triplet's single point, 2 runs (159 to 160 atoms): 1,548 to 2,427 s each on 16 vCPUs (AMD EPYC).", "r²SCAN relaxation of the perfect cell in VASP, with core levels and Bader charges (160 atoms): 566 s on 16 vCPUs (AMD EPYC).", "r²SCAN single point in VASP, and its Bader charges in critic2, 3 runs (159 to 160 atoms): 401 to 779 s each on 16 vCPUs (AMD EPYC).", "r²SCAN single points without a core hole and with each, in VASP, from a semilocal warm-up, 4 runs (159 to 160 atoms): 897 to 3,636 s each on 16 vCPUs (AMD EPYC, Intel Xeon).", "HSE06 single point without a core hole, in VASP, from a semilocal warm-up, 3 runs (159 to 160 atoms): 3,757 to 4,096 s each on 16 vCPUs (AMD EPYC, Intel Xeon).", "HSE06 single point with a core hole, in VASP, from a semilocal warm-up, 7 runs (159 to 160 atoms): 3,004 to 4,084 s each on 16 vCPUs (AMD EPYC, Intel Xeon).", "PBEsol single points without a core hole and with each, in VASP, from a semilocal warm-up, 4 runs (159 to 160 atoms): 484 to 1,908 s each on 16 vCPUs (AMD EPYC).", "PBEsol single point without a core hole, in VASP, from a semilocal warm-up (160 atoms): 256 s on 16 vCPUs (AMD EPYC)."]}